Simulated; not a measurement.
{"formula": "LiCrGeO4", "space_group": "Imma", "property": "Bader charges", "method": {"name": "r²SCAN+U (U = 1 eV on Cr), with Bader's analysis of the density", "program": "our DFT code", "known_error": "In our tests on over 100 crystals, our DFT code's and VASP's mean charges of an element differed by 0.01 e in the median, and by about 0.3 e at most, in perchlorates, where our DFT code's match a calculation with all the electrons."}, "notes": ["A Bader charge is not an oxidation state: in a salt it's usually smaller, and in an alloy it also counts how the atoms share the space.", "Our own script averages the atoms' charges, and gives any maximum of the density on a bond between two like atoms of a non-metal or metalloid to those atoms.", "The remaining notes are on the crystal's structure and ground state.", "In our tests on oxides, the gap in r²SCAN with a U missed measured ones by 0.5 eV on average, and was about as often too wide as too narrow.", "r²SCAN+U can choose the wrong magnetic order, or give one to a crystal that really has none."], "values": {"mean_charges_e": {"Li": 0.9, "Cr": 1.85, "Ge": 2.48, "O": -1.31}, "mean_basin_volumes_Å3": {"Li": 3.1, "Cr": 7.8, "Ge": 6.2, "O": 13.1}}, "structure": {"cell": {"a": 5.756, "b": 5.838, "c": 8.253}, "sites": [["Li", "4e", 0, 0.25, 0.6182], ["Cr", "4a", 0, 0, 0], ["Ge", "4c", 0.25, 0.25, 0.25], ["O", "8h", 0, 0.0295, 0.242], ["O", "8i", 0.2321, 0.25, 0.0231]], "relaxed_in": "r²SCAN+U (U = 1 eV on Cr)", "starting_structure": "a calculated one, made by putting other elements into a structure from the Materials Project or the Crystallography Open Database and relaxing it with the learned potential PET-OMat"}, "ground_state": {"method": "r²SCAN+U", "program": "our DFT code", "energy_above_hull_meV_per_atom": 0, "magnetic_order": "antiferromagnetic"}, "run_times": {"this_property": ["Our DFT code, r²SCAN+U single point with Bader charges (14 atoms, 320 k-points, spin-polarised): 42 s on 16 vCPUs (Intel Xeon)."]}}